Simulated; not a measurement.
{"formula": "Ba2Cu5Si4", "space_group": "C2/m", "property": "optical response and colour of a metal", "method": {"name": "r²SCAN", "program": "dft", "known_error": "In our tests on 21 metals, its reflectance near 633 nm missed the measured one by 4 percentage points in the median, but by 19 to 28 in copper, TiN and AuAl₂, and in an earlier test by 38 in VN."}, "notes": ["The spectrum is that of independent particles, without local fields or spin–orbit coupling. The free electrons' damping isn't calculated, but taken as 0.1 eV. The transitions between bands are smeared by 0.1 eV, and their lifetimes, which would smooth peaks and dips, are left out.", "A reflectance is a flat surface's at normal incidence, and the colour is that of its mirror reflection in daylight. They and ε are means over polarisations. The film is free-standing and has that mean ε, and the sunlight is AM1.5G. The sphere is far smaller than the wavelength, and a value for a range is a mean over photon energy.", "r²SCAN puts the filled d bands of Cu too high, so any transitions from them begin too low, in a true metal by some tenths of an eV.", "The lowest plasmon is taken as the first energy at which ε₁ rises through zero with an ε₂ under 2, or under 5 if that zero is sharp. The strongest peak of energy loss can lie far higher. Over 8 eV ε₁ often grazes zero, so the plasmon can be many eV wide, and another zero could have counted. Its energy hasn't been tested against measurement."], "values": {"unscreened_plasma_energy_of_free_electrons_eV": 3.21, "least_unscreened_plasma_energy_over_polarisations_eV": 2.71, "polarisation_of_plasmon_and_onset": "in the direction in which the crystal conducts best", "lowest_plasmon_eV": 12.28, "interband_onset_eV": null, "reflectance_percent": {"450 nm": 42, "550 nm": 47, "633 nm": 49, "650 nm": 49}, "permittivity_at_633_nm": {"ε1": 1.3, "ε2": 17}, "interband_ε2": {"0.5 eV": 34, "0.75 eV": 23, "1 eV": 20, "1.25 eV": 21, "1.5 eV": 20, "2 eV": 17, "3 eV": 10, "5 eV": 7.4}, "colour_CIELAB": {"L*": 75, "a*": 1, "b*": 5, "C*": 5}, "sunlight_absorbed_by_an_opaque_piece_percent": 50, "daylight_through_a_10_nm_film_percent": 31, "width_of_hyperbolic_range_eV": 0.0, "absorption_of_a_small_sphere_in_water_um2_per_um3": {"400 to 700 nm": 18, "700 to 1350 nm": 6.4}, "mean_interband_ε2_from_800_to_2500_nm": 23}, "structure": {"cell": {"a": 9.826, "b": 6.744, "c": 7.791, "beta": 123.18}, "sites": [["Ba", "4i", 0.4344, 0, 0.169], ["Cu", "2a", 0, 0, 0], ["Cu", "8j", 0.1567, 0.1927, 0.5631], ["Si", "4i", 0.0643, 0, 0.7344], ["Si", "4i", 0.2105, 0, 0.3443]], "relaxed_in": "r²SCAN", "starting_structure": "a calculated one from the Alexandria database"}, "ground_state": {"method": "r²SCAN", "program": "dft", "energy_above_hull_meV_per_atom": 56, "magnetic_order": "none"}, "notes_on_the_results": {"notes": ["The free electrons' plasma energy is 3.21 eV (3.7 at 22° from a, 3.1 along b and 2.7 at 55° from c). The plasmon is given for light polarised in the direction in which the crystal conducts best. That polarisation's ε₁ first rises through zero at 0.94 eV, but with an ε₂ of 22 that is too damped to count as a plasmon. The lowest zero that is sharp, or has little loss, is the plasmon at 12.28 eV.", "For light polarised in the direction in which the crystal conducts best, the ε₂ of the transitions between bands is already over 1 at 0.3 eV, the lowest energy that is looked at, so no onset is given. A clear window, in which it stays under 1 just above the plasmon, is looked for only where the plasmon lies under 5 eV.", "At 633 nm, by axis, ε is −2.7 + 20i along c, 1.1 + 16i along b and 5.5 + 15i perpendicular to the bc plane. Depending on the polarisation, the reflectance runs from 43 to 56%, a contrast of 13 points.", "The absorption of a small sphere of it in water has no strong, clear peak between 0.5 and 5 eV, but rises to 65 μm² per μm³ by 5 eV. The sphere's plasmon needs ε₁ near −3.5 and a small ε₂.", "From 1.42 eV to 4.38 eV, ε₁ is negative for one polarisation and positive for another, and that is the widest of several such stretches. But to count as hyperbolic it has to be larger in size than ε₂ in both, and no such range is 0.05 eV wide. Within that stretch it comes nearest at 3.00 eV, where ε is −4.0 + 11i at 16° from c and 4.0 + 9.7i at 49° from a."]}, "run_times": {"this_property": ["r²SCAN single point with independent-particle optics (11 atoms, 300 k-points, 140 bands, k·p interpolation between the k-points): 52 s on 16 vCPUs (AMD EPYC)."]}}